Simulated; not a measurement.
{"formula": "LiFe6Ge4", "space_group": "R-3m", "property": "optical response and colour of a metal", "method": {"name": "r²SCAN", "program": "dft", "known_error": "In our tests on 21 metals, its reflectance near 633 nm missed the measured one by 4 percentage points in the median, but by 19 to 28 in copper, TiN and AuAl₂, and in an earlier test by 38 in VN."}, "notes": ["The spectrum is that of independent particles, without local fields or spin–orbit coupling. The free electrons' damping isn't calculated, but taken as 0.1 eV. The transitions between bands are smeared by 0.1 eV, and their lifetimes, which would smooth peaks and dips, are left out.", "A reflectance is a flat surface's at normal incidence, and the colour is that of its mirror reflection in daylight. They and ε are means over polarisations. The film is free-standing and has that mean ε, and the sunlight is AM1.5G. The sphere is far smaller than the wavelength, and a value for a range is a mean over photon energy.", "These are the figures of the magnetic order that is given, and can change much with that order. The plasma energy and colour can be far off if the moments are false.", "The lowest plasmon is taken as the first energy at which ε₁ rises through zero with an ε₂ under 2, or under 5 if that zero is sharp. The strongest peak of energy loss can lie far higher. Over 8 eV ε₁ often grazes zero, so the plasmon can be many eV wide, and another zero could have counted. Its energy hasn't been tested against measurement.", "The remaining notes are on the crystal's structure and ground state.", "r²SCAN can give a metal moments that are too large, or that the real one lacks, and can choose the wrong order."], "structure": {"cell": {"a": 5.043, "c": 19.687}, "sites": [["Li", "3a", 0, 0, 0], ["Fe", "18h", 0.1698, 0.8302, 0.2298], ["Ge", "6c", 0, 0, 0.1269], ["Ge", "6c", 0, 0, 0.3328]], "relaxed_in": "r²SCAN", "starting_structure": "a measured one from the Crystallography Open Database"}, "values": {"unscreened_plasma_energy_of_free_electrons_eV": 1.97, "least_unscreened_plasma_energy_over_polarisations_eV": 1.08, "polarisation_of_plasmon_and_onset": "across c", "lowest_plasmon_eV": 18.69, "interband_onset_eV": null, "reflectance_percent": {"450 nm": 51, "550 nm": 51, "633 nm": 53, "650 nm": 54}, "permittivity_at_633_nm": {"ε1": 3.1, "ε2": 23}, "interband_ε2": {"0.5 eV": 59, "0.75 eV": 41, "1 eV": 36, "1.25 eV": 29, "1.5 eV": 27, "2 eV": 22, "3 eV": 15, "5 eV": 9.9}, "colour_CIELAB": {"L*": 77, "a*": 1, "b*": 0, "C*": 1}, "sunlight_absorbed_by_an_opaque_piece_percent": 45, "daylight_through_a_10_nm_film_percent": 21, "width_of_hyperbolic_range_eV": 0.0, "absorption_of_a_small_sphere_in_water_um2_per_um3": {"400 to 700 nm": 13, "700 to 1350 nm": 4.4}, "mean_interband_ε2_from_800_to_2500_nm": 36}, "ground_state": {"method": "r²SCAN", "program": "dft", "energy_above_hull_meV_per_atom": 0, "magnetic_order": "antiferromagnetic"}, "notes_on_the_results": {"notes": ["The free electrons' plasma energy is 1.97 eV (2.3 across c and 1.1 along c). The plasmon is given for light polarised across c, where the crystal conducts best. That polarisation's ε₁ first rises through zero at 0.62 eV, but with an ε₂ of 52 that is too damped to count as a plasmon. The lowest zero that is sharp, or has little loss, is the plasmon at 18.69 eV.", "For light polarised across c, the ε₂ of the transitions between bands is already over 1 at 0.3 eV, the lowest energy that is looked at, so no onset is given. A clear window, in which it stays under 1 just above the plasmon, is looked for only where the plasmon lies under 5 eV.", "At 633 nm, depending on the polarisation, it reflects 51% across c and 58% along c, a contrast of 7 points.", "The absorption of a small sphere of it in water has no strong, clear peak between 0.5 and 5 eV, but rises to 49 μm² per μm³ by 5 eV. The sphere's plasmon needs ε₁ near −3.5 and a small ε₂.", "From 2.29 eV to 3.94 eV, ε₁ is negative for one polarisation and positive for another, and that is the widest of several such stretches. But to count as hyperbolic it has to be larger in size than ε₂ in both, and no such range is 0.05 eV wide. Within that stretch it comes nearest at 2.58 eV, where ε is 2.7 + 18i across c and −3.1 + 22i along c."]}, "run_times": {"this_property": ["r²SCAN single point with independent-particle optics (22 atoms, 392 k-points, 151 empty bands, spin-polarised): 62 min on 16 vCPUs (AMD EPYC)."]}}